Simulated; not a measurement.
{"formula": "Pd3SnTe", "space_group": "Pmmn", "property": "relaxed structure and formation energy", "method": {"name": "r²SCAN+rVV10", "program": "dft", "known_error": "On layered crystals in our tests, it missed measured formation enthalpies by 0.08 eV per atom and volumes by 1.9% on average. Its competing phases and elements may have used any of our builds. Put on one zero, their energies agreed within 0.13 meV per atom in nine of ten, but about one magnetic run in fifty ended in another state."}, "notes": ["The values with spin–orbit coupling rest on a further run, with no atom moved. All the others leave it out.", "The hull is built from a list of measured and predicted phases of these elements, in the same method. Most of those were relaxed by a learned potential and then loosely by DFT, which in a few left the potential's cell as it was.", "In our tests the cohesive energies of 22 transition metals missed by 0.4 eV per atom on average, and a compound carries its elements' errors in proportion.", "The states at the Fermi level are averaged over about 0.1 eV.", "A label such as Pd1 counts that element's sites, in the structure's order.", "The formation energy is relative to fcc Pd (ferromagnetic in r²SCAN+rVV10, unlike the real metal; the moments lower that metal by about 10 meV per Pd atom), grey Sn and trigonal Te.", "Our list of phases has no other structure of this formula, so none was compared."], "values": {"formation_energy_eV_per_atom": -0.408, "energy_above_hull_meV_per_atom": 76, "cohesive_energy_eV_per_atom": 4.27, "band_gap_eV": 0.0, "states_at_fermi_level_per_eV_per_atom": 0.4, "unenhanced_sommerfeld_coefficient_mJ_per_K2_per_mol_of_atoms": 0.94, "density_g_per_cm3": 9.95, "volume_Å3_per_atom": 18.89, "magnetic_order": "none", "formation_energy_with_spin_orbit_eV_per_atom": -0.4, "band_gap_with_spin_orbit_eV": 0.0, "states_at_fermi_level_with_spin_orbit_per_eV_per_atom": 0.4, "dimensions_of_bonding": 2, "is_polar": false, "nearest_neighbours_Å": {"Pd–Te": 2.65, "Pd–Pd": 2.77, "Pd–Sn": 2.8}, "neighbours": {"Pd1": "5 Pd (1 at 2.77 and 4 at 2.87 Å) and 5 Sn (4 at 2.80 and 1 at 2.81 Å)", "Pd2": "1 Te at 2.65 Å, 5 Pd (1 at 2.77 and 4 at 2.88 Å) and 4 Sn at 2.85 Å", "Pd3": "4 Te at 2.72 Å, 4 Pd at 2.88 Å and 1 Sn at 2.94 Å", "Sn": "10 Pd at 2.80 to 2.94 Å", "Te": "5 Pd (1 at 2.65 and 4 at 2.72 Å)"}, "shortest_distances_of_other_pairs_Å": {"Sn–Sn": 3.4}, "lowest_mixture_of_other_formulas": [{"formula": "Pd2Sn", "space_group": "Pnma", "share_of_atoms": 0.6, "formation_energy_eV_per_atom": -0.557, "structure_is_from": "the Materials Project"}, {"formula": "Pd3Te2", "space_group": "R32", "share_of_atoms": 0.25, "formation_energy_eV_per_atom": -0.389, "structure_is_from": "OQMD"}, {"formula": "PdTe2", "space_group": "P-3m1", "share_of_atoms": 0.15, "formation_energy_eV_per_atom": -0.349, "structure_is_from": "the Materials Project"}], "energy_above_that_mixture_meV_per_atom": 76}, "structure": {"origin_choice": 2, "cell": {"a": 3.399, "b": 3.56, "c": 15.604}, "sites": [["Pd", "2a", 0.25, 0.25, 0.0476], ["Pd", "2a", 0.25, 0.25, 0.2252], ["Pd", "2a", 0.25, 0.25, 0.6792], ["Sn", "2a", 0.25, 0.25, 0.8673], ["Te", "2a", 0.25, 0.25, 0.3953]], "relaxed_in": "r²SCAN+rVV10", "before_relaxation": {"source": "a calculated one from the Alexandria database", "space_group": "P2_1/m", "cell": {"a": 3.307, "b": 3.752, "c": 15.974, "beta": 92.51}, "sites": [["Pd", "2e", 0.1829, 0.25, 0.1815], ["Pd", "2e", 0.26, 0.25, 0.5471], ["Pd", "2e", 0.2971, 0.25, 0.7235], ["Sn", "2e", 0.2222, 0.25, 0.3684], ["Te", "2e", 0.3318, 0.25, 0.8906]]}}, "notes_on_the_results": {"notes": ["DFT reaches this structure both by itself and after a learned potential has taken the relaxation's first steps. No distortion of lower symmetry was looked for, except any that an order of spins or orbitals brings, so the crystal may be unstable against one.", "The crystal's relaxation began in space group P2_1/m with 10 atoms in the primitive cell, and ended within 0.03 Å of the higher symmetry of space group Pmmn.", "Through its 1 Te, Pd2 shares corners with 4 Pd (Pd–Te–Pd 65°). Through its 4 Te, Pd3 shares edges with 4 Pd, and corners with 8 Pd (Pd–Te–Pd 65 to 129°). That count leaves out Sn.", "The strongest bonds, judged by their lengths, form layers, and the shortest contact between those is Te–Te at 4.09 Å.", "No lower state came from starting with parallel spins."]}, "run_times": {"relaxation_and_ground_state": ["The learned potential PET-MAD, first guess at the structure, which DFT may not use (10 atoms): 16 s on 4 vCPUs (AMD EPYC).", "r²SCAN+rVV10 single point, 3 runs (10 atoms): from 21 s (180 k-points, light settings) to 23 s (50 k-points, spin-polarised) on 4 vCPUs (Intel Xeon), summing to 67 s.", "r²SCAN+rVV10 single point, 2 runs (10 atoms, 180 k-points, spin-polarised, light settings): 6 to 7 s each on 16 vCPUs (AMD EPYC).", "r²SCAN+rVV10 relaxation, 7 runs (10 atoms): from 18 s (448 k-points, 5 steps) to 97 s (200 k-points, 21 steps) on 16 vCPUs, summing to 5.7 min.", "r²SCAN+rVV10 single point with band energies (10 atoms, 252 k-points, bands at 336 k-points): 12 s on 16 vCPUs (AMD EPYC).", "r²SCAN+rVV10 single point with density of states (10 atoms, 98 k-points, 784-point k-mesh for the density of states): 23 s on 16 vCPUs (Intel Xeon).", "r²SCAN+rVV10+SOC single point with density of states (10 atoms, 98 k-points, 784-point k-mesh for the density of states): 77 s on 16 vCPUs (Intel Xeon).", "Together these used 2.2 vCPU-hours."]}}